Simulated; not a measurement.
{"formula": "MoSe2", "space_group": "P6_3/mmc", "property": "a dopant's or impurity's charge states, levels and formation energy", "of": {"defect": "Ga on Mo's site"}, "series": ["Guests on Mo's site in MoSe2 (P6_3/mmc)", "Ga on Mo's site in different crystals"], "results": {"r²SCAN+rVV10": {"method": {"name": "r²SCAN+rVV10 supercell at one k-point, searched from several starting structures in PBEsol, corrected for its size, and set against HSE06's band edges, with the energies of the states that are stable or nearly so from a larger supercell of 114 atoms at four k-points", "program": "VASP 6.6.1 for the supercells and the alignment of the band edges, and our DFT code for the host's permittivities, gap in HSE06 and competing phases, with our own scripts for the search, the relaxations and the size correction", "known_error": "As it's run here, 23 levels of single acceptors were 0.20 eV from measured ones on average, or 48% of their mean depth, and mostly too deep. It gave no value for 1 more, which may be the harder ones. The tests of the method as it's run here weren't blind: the calculation, and our rules for which values count, were refined after results on those cases had been seen, though nothing was fitted to them. With earlier builds and no larger supercell, a blind test missed our pass mark on 15 acceptors, whose depths were 0.20 eV from measured ones on average (75% of the mean depth), and mostly too large. Formation energies were checked only for 8 interstitial 3d metals in Si, and were 0.43 eV (16%) from measured ones on average, and mostly too low.", "formation_energies": "They are VASP's, all shifted by under 0.01 eV, which is our DFT code's difference from it on single points at a charge of −1, each with its own elements. That is because VASP's PAW files here are lighter."}, "values": {"host_band_gap_in_HSE06_eV": 1.39, "stable_charges": [0, -1, -2, -3], "transition_levels": [{"charges": "0/-1", "above_valence_band_eV": 0.52, "below_conduction_band_eV": 0.88}, {"charges": "-1/-2", "above_valence_band_eV": 0.87, "below_conduction_band_eV": 0.52}, {"charges": "-2/-3", "above_valence_band_eV": 1.19, "below_conduction_band_eV": 0.2}], "formation_energy_with_fermi_level_at_valence_band_top_eV": {"+1": 3.66, "0": 3.38, "-1": 3.89, "-2": 4.77, "-3": 5.96}, "formation_energy_with_fermi_level_in_mid_gap_eV": 3.2, "growth_for_these_energies": {"favours_the_defect": "most", "chemical_potentials_from_elements_at_0_K_eV": {"Ga": -1.74, "Mo": -2.27}, "in_equilibrium_with": ["elemental Se", "solid Ga₂Se₃ from the Materials Project"]}, "unpaired_electrons": {"0": null, "-1": 2, "-2": 1, "-3": 0}, "capture_of_a_carrier": {"check_of_the_relaxation_energy": {"method": "r²SCAN+rVV10 in VASP, on its own structures, corrected for each cell's size", "in_the_first_supercell_at_one_k_point_eV": 0.08}, "charge_before": 0, "captures": "electron", "zero_phonon_line_eV": 0.88, "relaxation_energy_eV": 0.08, "mean_phonon_energy_meV": null, "huang_rhys_factor": null, "classical_barrier_to_nonradiative_capture_eV": null, "emission_peak_if_radiative_eV": 0.79, "emission_width_at_300_K_eV": 0.15}}, "bader_charges": {"method": "Bader's partition of r²SCAN+rVV10's density in our DFT code, on VASP's structures and spins, in units of e. They are usually much smaller than formal charges.", "by_the_cell's_charge": {"0": {"guest": 1.06, "atom_that_it_replaces": 1.07, "nearest_neighbours": [{"element": "Se", "count": 6, "mean_charge": -0.58, "in_the_perfect_crystal": -0.53}]}, "−1": {"guest": 1.06, "atom_that_it_replaces": 1.07, "nearest_neighbours": [{"element": "Se", "count": 6, "mean_charge": -0.61, "in_the_perfect_crystal": -0.53}]}, "−2": {"guest": 1.09, "atom_that_it_replaces": 1.07, "nearest_neighbours": [{"element": "Se", "count": 6, "mean_charge": -0.64, "in_the_perfect_crystal": -0.53}]}, "−3": {"guest": 1.08, "atom_that_it_replaces": 1.07, "nearest_neighbours": [{"element": "Se", "count": 6, "mean_charge": -0.67, "in_the_perfect_crystal": -0.53}]}}}, "second_code": {"method": "Our DFT code repeated the stable states in r²SCAN+rVV10 as single points on VASP's structures and spins, with its own PAW files and its own energies of the elements. It then searched each for a lower electronic state, with the spin free and the atoms held. The structures, the band edges, any change in a larger supercell and any hydrogen-like estimate are taken from the first calculation, so those aren't checked.", "levels_above_valence_band": {"(0/−1)": {"VASP_eV": 0.52, "dft_eV": 0.54, "difference_as_percent_of_the_gap": 1.5}, "(−1/−2)": {"VASP_eV": 0.87, "dft_eV": 0.88, "difference_as_percent_of_the_gap": 0.3}, "(−2/−3)": {"VASP_eV": 1.19, "dft_eV": 1.2, "difference_as_percent_of_the_gap": 0.5}}, "formation_energy_from_the_elements_in_mid_gap": {"VASP_eV": 3.73, "dft_eV": 3.73, "difference_as_percent": 0.0}, "search_by_charge": {"0": "It found no state more than 0.05 eV lower.", "−1": "It found no state more than 0.05 eV lower.", "−2": "It found no state more than 0.05 eV lower.", "−3": "It found no state more than 0.05 eV lower."}}, "g0w0": {"method": "Our DFT code ran G₀W₀ from r²SCAN, without spin–orbit coupling, on the host's own cell, with a k-mesh of 5×5×2, and on the defect's closed shells, with the supercell's 54 sites and one k-point. A closed shell's quasiparticle gives the level with the atoms held, and our own code corrects that for the cell's size, taking its charge as a point. It also adds the change that treating the layers as dielectric slabs makes to r²SCAN+rVV10's level in that cell. VASP's energy of the relaxation that follows is added where an electron leaves, and subtracted where one arrives. A level that takes several electrons at once is the mean of its steps. These levels weren't converged in the cell's size or checked against measurements, and a d or f level can depend strongly on the functional from which G₀W₀ starts.", "host's_gap_eV": 1.3, "levels": {"(−2/−3)": {"r²SCAN+rVV10's_level_as_percent_of_HSE06's_gap": 86, "doubt": "Our DFT code warned of this quasiparticle, or it mixes several of r²SCAN's orbitals.", "G₀W₀'s_level_above_its_valence_band_eV": 1.29, "as_percent_of_its_gap": 99, "steps": [{"from_charge": -3, "to_charge": -2, "G₀W₀'s_level_with_the_atoms_held_eV": 1.4, "r²SCAN+rVV10's_relaxation_energy_eV": 0.05, "change_in_a_larger_supercell_eV": -0.16}]}}}}, "HSE06": {"method": {"name": "HSE06 supercell at one k-point, with the atoms relaxed from where r²SCAN+rVV10 left them after a search in PBEsol, and also from where the other hybrid did, and corrected for its size, with r²SCAN+rVV10's changes of energy in a larger supercell of 114 atoms at four k-points", "program": "Our DFT code, after the semilocal runs in VASP 6.6.1, with our own scripts for the search, the relaxations and the size correction", "known_error": "As it's run here, 22 levels of single acceptors were 0.12 eV from measured ones on average, or 29% of their mean depth. It gave no value for 2 more, which may be the harder ones. The tests of the method as it's run here weren't blind: the calculation, and our rules for which values count, were refined after results on those cases had been seen, though nothing was fitted to them."}, "values": {"host_band_gap_eV": 1.41, "stable_charges": [0, -1, -2, -3], "transition_levels": [{"charges": "0/-1", "above_valence_band_eV": 0.48, "below_conduction_band_eV": 0.94}, {"charges": "-1/-2", "above_valence_band_eV": 0.77, "below_conduction_band_eV": 0.64}, {"charges": "-2/-3", "above_valence_band_eV": 1.15, "below_conduction_band_eV": 0.26}], "capture_of_a_carrier": {"check_of_the_relaxation_energy": {"method": "r²SCAN+rVV10 in VASP, on its own structures, corrected for each cell's size", "in_the_first_supercell_at_one_k_point_eV": 0.08}, "charge_before": 0, "captures": "electron", "zero_phonon_line_eV": 0.94, "relaxation_energy_eV": 0.04, "mean_phonon_energy_meV": null, "huang_rhys_factor": null, "classical_barrier_to_nonradiative_capture_eV": null, "emission_peak_if_radiative_eV": 0.9, "emission_width_at_300_K_eV": 0.1}}}, "DD-RSH-CAM": {"method": {"name": "DD-RSH-CAM supercell at one k-point, with the atoms relaxed from where r²SCAN+rVV10 left them after a search in PBEsol, and also from where the other hybrid did, and corrected for its size, with r²SCAN+rVV10's changes of energy in a larger supercell of 114 atoms at four k-points", "program": "Our DFT code, after the semilocal runs in VASP 6.6.1, with our own scripts for the search, the relaxations and the size correction", "known_error": "As it's run here, 20 levels of single acceptors were 0.53 eV from measured ones on average, or 122% of their mean depth, and mostly too deep. We count that as a miss. It gave no value for 4 more, which may be the harder ones. The tests of the method as it's run here weren't blind: the calculation, and our rules for which values count, were refined after results on those cases had been seen, though nothing was fitted to them."}, "values": {"host_band_gap_eV": 1.38, "stable_charges": [0, -1, -2, -3], "transition_levels": [{"charges": "0/-1", "above_valence_band_eV": 0.48, "below_conduction_band_eV": 0.9}, {"charges": "-1/-2", "above_valence_band_eV": 0.76, "below_conduction_band_eV": 0.62}, {"charges": "-2/-3", "above_valence_band_eV": 1.12, "below_conduction_band_eV": 0.26}], "capture_of_a_carrier": {"check_of_the_relaxation_energy": {"method": "r²SCAN+rVV10 in VASP, on its own structures, corrected for each cell's size", "in_the_first_supercell_at_one_k_point_eV": 0.08}, "charge_before": 0, "captures": "electron", "zero_phonon_line_eV": 0.9, "relaxation_energy_eV": 0.04, "mean_phonon_energy_meV": null, "huang_rhys_factor": null, "classical_barrier_to_nonradiative_capture_eV": null, "emission_peak_if_radiative_eV": 0.86, "emission_width_at_300_K_eV": 0.1}}}}, "formation_energy_from_the_elements_in_mid_gap": {"about": "The guest comes from its element at 0 K, and any atom that it replaces returns to its own, so no compound limits their chemical potentials. The Fermi level is in the middle of HSE06's gap, and each method has its own lowest charge there. The elements have r²SCAN's structures and magnetic orders in each method, but for weak moments and moves worth under 0.05 eV, and any change that r²SCAN found in a larger supercell is added in each. Unless it's noted otherwise, the r²SCAN and rev-vdW-DF2 values are VASP's, shifted by our DFT code's difference from it on single points in r²SCAN. The HSE06 value comes from the same code and supercells as its levels, with no dispersion forces. The rev-vdW-DF2 value comes from single points in VASP on r²SCAN's structures and spins, at each charge within 0.5 eV of the lowest in r²SCAN. HSE06's and rev-vdW-DF2's formation energies haven't been checked against measurements. HSE06's value rests on elemental Mo, and a hybrid is poorly suited to a metal with partly filled d bands.", "r²SCAN+rVV10": {"program": "VASP, shifted towards our DFT code", "charge": -1, "energy_eV": 3.73}, "HSE06": {"program": "our DFT code", "charge": -1, "energy_eV": 3.76, "by_charge_with_fermi_level_at_valence_band_top_eV": {"0": 3.99, "−1": 4.47, "−2": 5.24, "−3": 6.39}}, "rev-vdW-DF2": {"program": "VASP, shifted towards our DFT code", "charge": -1, "energy_eV": 3.69}, "agreement": {"on_the_sign": "they agree", "spread_eV": 0.07, "spread_as_percent_of_the_mean_size": 2}}, "explaining_quantities": {"about": "These are for the first supercell, and the charges that came out stable, except those whose energy is only an estimate. Each functional relaxes from the last one's structure, and stops once it's predicted to gain under 8 meV more (16 in r²SCAN, after its first step), so distances may be a few hundredths of an Å off its own minimum, or still the last one's. One k-point can split bonds that should be equal, by as much as 6% for a soft centre in a narrow gap, and so a splitting of that size doesn't show a real distortion. A guest's move off its site may be false too. Orbitals are Kohn–Sham ones at the supercell's one k-point, which misses the band edges, and count from that functional's own valence-band top with no correction for the cell's charge, so they aren't transition levels. The nearest atoms needn't all be bonded.", "host_band_edges_on_r²SCAN+rVV10's_structure_with_the_mean_potentials_aligned": {"r²SCAN+rVV10": {"valence_band_top_eV": 0.0, "conduction_band_bottom_eV": 0.98}, "HSE06": {"valence_band_top_eV": -0.24, "conduction_band_bottom_eV": 1.15}}, "host_static_permittivity_in_r²SCAN_principal_values": [6.8, 16.4, 16.4], "r²SCAN+rVV10": {"moments_and_shares": "within VASP's atomic spheres", "nearest_atoms_of_the_replaced_atom_Å": {"Se": [2.52, 2.52, 2.53, 2.53, 2.53, 2.53]}, "by_charge": {"0": {"is_settled": false, "no_atom_moved_in_this_functional": true, "nearest_atoms_Å": {"Se": [2.55, 2.56, 2.59, 2.6, 2.6, 2.62]}, "guest_off_its_site_Å": 0.09, "largest_move_of_a_host_atom_Å": 0.16, "the_cell's_moment_μB": 1, "moment_on_the_guest_μB": 0.0, "highest_filled_orbital": {"eV": -0.12, "percent_on_the_guest": 1}, "lowest_empty_orbital": {"eV": 0.15, "percent_on_the_guest": 1}}, "-1": {"no_atom_moved_in_this_functional": true, "nearest_atoms_Å": {"Se": [2.56, 2.57, 2.57, 2.57, 2.59, 2.59]}, "guest_off_its_site_Å": 0.06, "largest_move_of_a_host_atom_Å": 0.13, "the_cell's_moment_μB": 2, "moment_on_the_guest_μB": 0.0, "highest_filled_orbital": {"eV": 0.22, "percent_on_the_guest": 1}, "lowest_empty_orbital": {"eV": 0.63, "percent_on_the_guest": 1}}, "-2": {"nearest_atoms_Å": {"Se": [2.52, 2.53, 2.54, 2.55, 2.57, 2.63]}, "guest_off_its_site_Å": 0.09, "largest_move_of_a_host_atom_Å": 0.13, "the_cell's_moment_μB": 1, "moment_on_the_guest_μB": 0.01, "highest_filled_orbital": {"eV": 0.66, "percent_on_the_guest": 1}, "lowest_empty_orbital": {"eV": 0.96, "percent_on_the_guest": 1}}, "-3": {"no_atom_moved_in_this_functional": true, "nearest_atoms_Å": {"Se": [2.54, 2.55, 2.56, 2.56, 2.57, 2.57]}, "guest_off_its_site_Å": 0.05, "largest_move_of_a_host_atom_Å": 0.11, "the_cell's_moment_μB": 0, "highest_filled_orbital": {"eV": 0.86, "percent_on_the_guest": 1}, "lowest_empty_orbital": {"eV": 1.21, "percent_on_the_guest": 0}}}}, "HSE06": {"moments_and_shares": "Hirshfeld's and Voronoi's, in our DFT code", "nearest_atoms_of_the_replaced_atom_Å": {"Se": [2.51, 2.51, 2.51, 2.51, 2.52, 2.52]}, "by_charge": {"0": {"nearest_atoms_Å": {"Se": [2.54, 2.55, 2.57, 2.58, 2.58, 2.61]}, "guest_off_its_site_Å": 0.08, "largest_move_of_a_host_atom_Å": 0.14, "the_cell's_moment_μB": 1, "moment_on_the_guest_μB": 0.02, "highest_filled_orbital": {"eV": -0.28, "percent_on_the_guest": 2}, "lowest_empty_orbital": {"eV": 0.65, "percent_on_the_guest": 3}}, "-1": {"no_atom_moved_in_this_functional": true, "nearest_atoms_Å": {"Se": [2.55, 2.55, 2.56, 2.56, 2.57, 2.58]}, "guest_off_its_site_Å": 0.06, "largest_move_of_a_host_atom_Å": 0.13, "the_cell's_moment_μB": 2, "moment_on_the_guest_μB": 0.04, "highest_filled_orbital": {"eV": 0.17, "percent_on_the_guest": 2}, "lowest_empty_orbital": {"eV": 1.05, "percent_on_the_guest": 3}}, "-2": {"nearest_atoms_Å": {"Se": [2.51, 2.52, 2.53, 2.54, 2.57, 2.62]}, "guest_off_its_site_Å": 0.09, "largest_move_of_a_host_atom_Å": 0.14, "the_cell's_moment_μB": 1, "moment_on_the_guest_μB": 0.02, "highest_filled_orbital": {"eV": 0.64, "percent_on_the_guest": 3}, "lowest_empty_orbital": {"eV": 1.49, "percent_on_the_guest": 2}}, "-3": {"nearest_atoms_Å": {"Se": [2.52, 2.53, 2.54, 2.54, 2.55, 2.55]}, "guest_off_its_site_Å": 0.05, "largest_move_of_a_host_atom_Å": 0.11, "the_cell's_moment_μB": 0, "highest_filled_orbital": {"eV": 1.0, "percent_on_the_guest": 2}, "lowest_empty_orbital": {"eV": 1.53, "percent_on_the_guest": 0}}}}, "DD-RSH-CAM": {"moments_and_shares": "Hirshfeld's and Voronoi's, in our DFT code", "nearest_atoms_of_the_replaced_atom_Å": {"Se": [2.51, 2.51, 2.52, 2.52, 2.52, 2.52]}, "by_charge": {"0": {"nearest_atoms_Å": {"Se": [2.54, 2.55, 2.58, 2.58, 2.59, 2.61]}, "guest_off_its_site_Å": 0.08, "largest_move_of_a_host_atom_Å": 0.14, "the_cell's_moment_μB": 1, "moment_on_the_guest_μB": 0.02, "highest_filled_orbital": {"eV": -0.28, "percent_on_the_guest": 2}, "lowest_empty_orbital": {"eV": 0.66, "percent_on_the_guest": 3}}, "-1": {"nearest_atoms_Å": {"Se": [2.55, 2.55, 2.56, 2.56, 2.58, 2.58]}, "guest_off_its_site_Å": 0.06, "largest_move_of_a_host_atom_Å": 0.13, "the_cell's_moment_μB": 2, "moment_on_the_guest_μB": 0.03, "highest_filled_orbital": {"eV": 0.16, "percent_on_the_guest": 2}, "lowest_empty_orbital": {"eV": 1.03, "percent_on_the_guest": 3}}, "-2": {"nearest_atoms_Å": {"Se": [2.52, 2.53, 2.54, 2.54, 2.57, 2.62]}, "guest_off_its_site_Å": 0.09, "largest_move_of_a_host_atom_Å": 0.13, "the_cell's_moment_μB": 1, "moment_on_the_guest_μB": 0.02, "highest_filled_orbital": {"eV": 0.61, "percent_on_the_guest": 2}, "lowest_empty_orbital": {"eV": 1.45, "percent_on_the_guest": 2}}, "-3": {"nearest_atoms_Å": {"Se": [2.53, 2.54, 2.54, 2.55, 2.56, 2.56]}, "guest_off_its_site_Å": 0.05, "largest_move_of_a_host_atom_Å": 0.12, "the_cell's_moment_μB": 0, "highest_filled_orbital": {"eV": 0.85, "percent_on_the_guest": 2}, "lowest_empty_orbital": {"eV": 1.53, "percent_on_the_guest": 0}}}}}, "structure": {"host": {"relaxed_in": "r²SCAN+rVV10", "relaxed_by": "our DFT code", "cell": {"a": 3.305, "c": 13.093}, "sites": [["Mo", "2c", "1/3", "2/3", 0.25], ["Se", "4f", "1/3", "2/3", 0.6234]], "starting_structure": "a calculated one from the Materials Project"}, "defect_in_r²SCAN+rVV10": {"supercell_vectors_Å": [[9.916, 0.0, 0.0], [4.958, 8.588, 0.0], [0.0, 0.0, 13.093]], "the_16_nearest_atoms_from_the_guest_by_charge_Å": {"0, not settled": [["Se", -0.1, 1.98, -1.61], ["Se", 1.67, -1.08, -1.61], ["Se", -0.09, 1.96, 1.69], ["Se", 1.65, -1.07, 1.69], ["Se", -1.77, -1.03, -1.6], ["Se", -1.74, -1.02, 1.67], ["Mo", 3.33, -0.08, 0.05], ["Mo", 1.6, 2.92, 0.05], ["Mo", -3.45, -0.06, 0.05], ["Mo", -1.78, 2.97, 0.05], ["Mo", -1.78, -2.98, 0.05], ["Mo", 1.68, -3.04, 0.05], ["Se", 3.23, 1.86, -1.58], ["Se", 3.23, 1.86, 1.69], ["Se", -3.35, 1.86, -1.6], ["Se", -0.06, -3.84, -1.6]], "-1": [["Se", -0.06, 1.96, 1.64], ["Se", -0.06, 1.96, -1.65], ["Se", 1.68, -1.05, 1.64], ["Se", 1.67, -1.05, -1.65], ["Se", -1.73, -1.02, 1.63], ["Se", -1.73, -1.01, -1.64], ["Mo", 1.62, 2.95, -0.01], ["Mo", 3.37, -0.09, 0.0], ["Mo", -1.73, 2.94, -0.01], ["Mo", 1.68, -2.99, 0.0], ["Mo", -3.45, -0.06, -0.01], ["Mo", -1.76, -2.98, 0.0], ["Se", 3.23, 1.86, 1.62], ["Se", 3.23, 1.85, -1.64], ["Se", -3.34, 1.87, 1.64], ["Se", -3.34, 1.87, -1.65]], "-2": [["Se", -0.1, 1.91, 1.64], ["Se", -0.09, 1.93, -1.64], ["Se", 1.63, -1.05, 1.65], ["Se", 1.64, -1.05, -1.64], ["Se", -1.75, -1.01, -1.59], ["Se", -1.77, -1.02, 1.65], ["Mo", 3.31, -0.05, 0.01], ["Mo", 1.6, 2.91, 0.01], ["Mo", -1.77, 2.92, 0.01], ["Mo", 1.69, -2.98, 0.01], ["Mo", -3.47, -0.04, 0.02], ["Mo", -1.82, -2.97, 0.03], ["Se", 3.22, 1.87, -1.63], ["Se", 3.22, 1.87, 1.65], ["Se", -0.08, -3.82, -1.62], ["Se", -0.07, -3.83, 1.65]], "-3": [["Se", -0.05, 1.95, 1.63], ["Se", 1.67, -1.03, -1.64], ["Se", -0.04, 1.96, -1.65], ["Se", 1.68, -1.04, 1.64], ["Se", -1.72, -1.01, -1.62], ["Se", -1.72, -1.01, 1.62], ["Mo", 1.62, 2.94, -0.01], ["Mo", 3.37, -0.08, 0.0], ["Mo", -1.7, 2.92, -0.01], ["Mo", 1.68, -2.96, 0.0], ["Mo", -3.45, -0.05, -0.01], ["Mo", -1.75, -2.98, 0.0], ["Se", 3.25, 1.86, 1.63], ["Se", 3.25, 1.86, -1.64], ["Se", -3.33, 1.88, 1.63], ["Se", -3.33, 1.88, -1.65]]}}}, "notes": {"on all the methods": ["Charges from +1 to −3 were calculated, in a supercell of 54 atoms whose images lie 9.9 Å apart. There, at one mean-value k-point, away from Γ, VASP relaxed 55 defect structures with PBEsol, and then, with r²SCAN+rVV10, the best at each charge that the defect held. A relaxation stops, often at its first step in the second functional, once it is predicted to gain under 4 meV more in the first or 8 meV in the second (16 after its first step), and that gain is counted. One that runs out of steps may have up to 50 meV left. The size correction (after Kumagai and Oba) uses a static permittivity of 6.8 to 16.4 by axis. That correction takes the crystal as uniform, and served for the search's comparisons of sites, structures and spins in PBEsol and r²SCAN+rVV10, and for relaxation energies. For the formation energies and levels it was then replaced, in each functional and supercell, by a like correction for a Gaussian charge in a stack of dielectric slabs, one for each layer, with 0.6 Å of vacuum between them and the same overall permittivities. That includes a dipole across the nearest gap between layers, whose size was matched to the far atoms' potentials. None of the tests against measurements used the slabs. Of the structures in PBEsol, 28 began from random distortions, at charges of +1, 0, −1, −2 and −3. Where PBEsol left other forms near the best there, the lowest few were relaxed in r²SCAN+rVV10 too. Last, four in PBEsol began from the best structure of a nearby charge. That stage found no clearly lower state that is counted.", "Only the nearest neighbours are listed, so longer bonds may be left out.", "Every value leaves out spin–orbit coupling, which in r²SCAN+rVV10 hardly changes the host's gap.", "The host was relaxed with its symmetry kept. On a coarser k-mesh that both codes took, VASP's gap with the supercell's PAW files differs from our DFT code's in HSE06 by −0.001 eV (−0.1%), and in DD-RSH-CAM by +0.014 eV (+1.0%).", "DD-RSH-CAM's share of exact exchange comes from the electronic permittivity in r²SCAN, and wasn't made self-consistent. Fitted to the screening in the random-phase approximation on r²SCAN's bands, its inverse range is 1.35 Å⁻¹.", "The search can still miss a lower structure. In 91 settled defects of a random sample, twelve further random starting structures at each charge that they held lowered the least energy at some Fermi level by over 0.1 eV in 11, in r²SCAN's first supercell. The median of those falls was 0.4 eV (17% of the gap), and the largest 1.9 eV. Counting unstable charges too, 27 of 424 states fell by over 0.1 eV. This record's values include no such further random structures.", "To scale any error here, 0.1 eV is 7.2% of this crystal's gap in HSE06. The tests and other runs of ours that the methods' notes cite mostly used earlier builds of the programs."], "on r²SCAN+rVV10": ["Aligned by the mean electrostatic potential, HSE06's valence-band top lies 0.24 eV below r²SCAN+rVV10's, and its conduction-band bottom 0.18 eV above r²SCAN+rVV10's, whose gap is 0.98 eV with the supercell's settings. Unless it is said below, a deep level stays put while those edges move, so its depth changes by that edge's shift.", "With r²SCAN+rVV10, VASP also relaxed the states that are stable or nearly so in a larger supercell, of 114 atoms whose images lie 14.4 Å apart, and corrected them likewise. That changed their energies by +0.31 eV at +1, −0.07 eV at 0, +0.01 eV at −1, −0.09 eV at −2 and −0.25 eV at −3. In that cell they and the perfect crystal were last relaxed with four k-points in place of one, which by itself changed their energies by up to 0.03 eV. The results include those changes, while the structures and the relaxation that follows a capture are the first cell's. Any other charge takes the change of the nearest one that was repeated. Counting from the valence-band top, the first cell alone gave (+1/0) at 0.09 eV; (0/−1) at 0.44 eV; (−1/−2) at 0.97 eV; (−2/−3) at 1.35 eV. A still larger cell might move (−2/−3) by up to as much again, either way.", "No positive state was found to be stable in the gap (though the crossing (+1/0) lies only 0.29 eV inside the valence band).", "At a charge of −1, with two unpaired electrons and 80% of the atoms' spin on five Mo, it has 6 Se at 2.56 to 2.59 Å, where Mo had 6 Se at 2.53 Å. At a charge of 0, with one unpaired electron and 67% of the atoms' spin on two Mo, it has 6 Se at 2.55 to 2.62 Å, where Mo had 6 Se at 2.53 Å. At a charge of −2, with one unpaired electron and 56% of the atoms' spin on two Mo, it has 6 Se at 2.52 to 2.63 Å, where Mo had 6 Se at 2.53 Å. At a charge of −3, it has 6 Se at 2.56 Å, where Mo had 6 Se at 2.53 Å.", "At a charge of +1 it or the atoms near it can rearrange, but the best such structure that was found misses being stable by 0.29 eV where it comes nearest: it has 4 Se at 2.40 to 2.52 Å, where Mo had 6 Se at 2.53 Å (of which 2 Se are now 3.00 to 3.07 Å away), and lies 0.5 Å off the site.", "At a charge of 0 the defect can capture an electron from the conduction-band bottom, which frees 0.88 eV. The atoms then move, by 1.3 amu^½ Å in mass-weighted distance, and give 0.08 eV to phonons, so the emission peaks at 0.79 eV. They relax too little within the cell for the phonons' energy to be told from noise, but by a classical estimate the band is 0.15 eV wide at half its height at 300 K. As it came, that energy is 22 meV, for a Huang–Rhys factor of 3.8, which is only for information. The two states' parabolas cross 1.9 eV up, which is the classical barrier to capture without light. Any error in HSE06's gap passes into these energies. With so little relaxation the barrier can't be told from noise either. In our tests of an earlier version of this method in GaN, emission peaks were 0.15 to 0.9 eV too low, or 4 to 26% of its gap.", "Each layer's mean position in its plane was held, since in a supercell one defect can make whole layers slide, as it couldn't in a large crystal. The spin isn't settled, since in the first supercell, with three unpaired electrons the charge of 0 lies only about 0.04 eV higher than with one. That near the conduction-band bottom, and at so high a charge, (−2/−3) may not lie in the gap at all, given the error of the correction for the cell's size.", "These further numbers aren't settled. At a charge of −2 the search for a trapped hole found one that is bound by 0.99 eV, but only 20% of it lies on its leading atom. The distortion that traps the hole costs 0.07 eV, so that its light would peak at 0.33 eV.", "The chemical potentials rest on energies at 0 K in r²SCAN+rVV10, by our DFT code, of the elements, the host and any competing phases, each relaxed within its symmetry and searched for lower magnetic states in small cells. Those phases were picked from lists of known and predicted crystals by earlier calculations and learned potentials' estimates, so one may have been missed. Unmeasured cells that seem to be only the host with a little of the guest weren't counted."], "on HSE06": ["Our DFT code then relaxed the perfect cell and seven of the defect's structures in HSE06, on the same lattice but without dispersion forces. The perfect cell's atoms moved by up to 0.02 Å, which gained 0.16 eV, and the defect's structures were given the same moves beforehand. The valence-band top and the gap of 1.41 eV are HSE06's by our DFT code for the crystal's own cell, whose atoms were relaxed likewise, but on a k-mesh and with its symmetry kept. That widened the gap by 0.02 eV.", "At each structure's end our DFT code searched for a lower electronic state, with the net spin free. The atoms were held in that search, so it can miss a state that is lower only once they have moved. At a charge of +1 the state that counts is that search's, with opposed moments and no net spin, and lies 0.07 eV below the state with no net spin from which the search began, which is part of its gain on relaxing.", "At a charge of −3 the defect was also relaxed from the structure and spin that it has in DD-RSH-CAM, which gave no clearly lower state that it holds tightly.", "With r²SCAN+rVV10, VASP also relaxed the states that are stable or nearly so in a larger supercell, of 114 atoms whose images lie 14.4 Å apart, and corrected them likewise. That changed their energies by +0.31 eV at +1, −0.07 eV at 0, +0.01 eV at −1, −0.09 eV at −2 and −0.25 eV at −3. In that cell they and the perfect crystal were last relaxed with four k-points in place of one, which by itself changed their energies by up to 0.03 eV. HSE06 wasn't run in that cell, and its energies at those charges are given the same changes. A still larger cell might move a level by up to as much again, either way. Any other charge takes the change of the nearest one that was repeated.", "As the Fermi level rises through the gap, the defect's charge goes from 0 to −1, then −2, then −3. (0/−1) lies 0.48 eV above the valence-band top and 0.94 eV below the conduction-band bottom. (−1/−2) lies 0.77 eV above the valence-band top and 0.64 eV below the conduction-band bottom. (−2/−3) lies 1.15 eV above the valence-band top and 0.26 eV below the conduction-band bottom. No positive state was found to be stable in the gap (though the crossing (+1/0) lies only 0.39 eV inside the valence band).", "Counting from the valence-band top, the study from r²SCAN+rVV10's energies, in HSE06's gap of 1.39 eV on r²SCAN's structure, has (0/−1) at 0.52 eV; (−1/−2) at 0.87 eV; (−2/−3) at 1.19 eV.", "At a charge of −1, with two unpaired electrons and 70% of the atoms' spin on four Mo, it has 6 Se at 2.55 to 2.58 Å, where Mo had 6 Se at 2.51 Å. At a charge of 0, with one unpaired electron and 86% of the atoms' spin on six Mo, it has 6 Se at 2.54 to 2.61 Å, where Mo had 6 Se at 2.51 Å. At a charge of −2, with one unpaired electron and 90% of the atoms' spin on six Mo, it has 6 Se at 2.51 to 2.62 Å, where Mo had 6 Se at 2.51 Å. At a charge of −3, it has 6 Se at 2.52 to 2.55 Å, where Mo had 6 Se at 2.51 Å.", "At a charge of +1 it can rearrange, but the best such structure that was found misses being stable by 0.39 eV where it comes nearest: it has 4 Se at 2.40 to 2.51 Å, where Mo had 6 Se at 2.51 Å (of which 2 Se are now 3.01 to 3.07 Å away), and lies 0.6 Å off the site.", "The defect's own relaxation in HSE06 gained 0.08 eV at +1, 0.02 eV at 0, 0.00 eV at −1, 0.01 eV at −2 and 0.01 eV at −3.", "At a charge of 0 the defect can capture an electron from the conduction-band bottom, which frees 0.94 eV. The atoms then move, by 1.0 amu^½ Å in mass-weighted distance, and give 0.04 eV to phonons, so the emission peaks at 0.90 eV. They relax too little within the cell for the phonons' energy to be told from noise, but by a classical estimate the band is 0.10 eV wide at half its height at 300 K. As it came, that energy is 20 meV, for a Huang–Rhys factor of 1.8, which is only for information. The two states' parabolas cross 5.3 eV up, which is the classical barrier to capture without light. Any error in HSE06's gap passes into these energies. With so little relaxation the barrier can't be told from noise either. This hybrid's light, as it's calculated here, wasn't checked against measurement.", "Each layer's mean position in its plane was held, since in a supercell one defect can make whole layers slide, as it couldn't in a large crystal. That near the conduction-band bottom, and at so high a charge, (−2/−3) may not lie in the gap at all, given the error of the correction for the cell's size."], "on DD-RSH-CAM": ["Our DFT code then relaxed the perfect cell and seven of the defect's structures in DD-RSH-CAM, on the same lattice but without dispersion forces. The perfect cell's atoms moved by up to 0.02 Å, which gained 0.14 eV, and the defect's structures were given the same moves beforehand. The valence-band top and the gap of 1.38 eV are DD-RSH-CAM's by our DFT code for the crystal's own cell, whose atoms were relaxed likewise, but on a k-mesh and with its symmetry kept. That widened the gap by 0.02 eV. DD-RSH-CAM's share of exact exchange falls from 100% at short range to 8% at long range, which is the inverse of the crystal's electronic permittivity, and is half way between at 0.4 Å. Where a band edge is made of d levels whose shell isn't full, DD-RSH-CAM's gap can be far too wide: by 1 to 3 eV in the monoxides from MnO to NiO (Liu et al., 2020, J. Phys.: Condens. Matter 32, 015502). In our tests it is 0.7 eV too wide in TiO₂, whose shell is empty, and in LiCoO₂, whose cobalt has no moment, it is 6.5 eV where HSE06 gives 4.2.", "At each structure's end our DFT code searched for a lower electronic state, with the net spin free. The atoms were held in that search, so it can miss a state that is lower only once they have moved. At a charge of +1 the state that counts is that search's, with opposed moments and no net spin, and lies 0.06 eV below the state with no net spin from which the search began, which is part of its gain on relaxing. At a charge of −3 the state that counts is that search's, with opposed moments and no net spin, and lies 0.04 eV below the state with no net spin from which the search began, which is part of its gain on relaxing.", "At a charge of −3 the defect was also relaxed from the structure and spin that it has in HSE06, which gave no clearly lower state that it holds tightly.", "With r²SCAN+rVV10, VASP also relaxed the states that are stable or nearly so in a larger supercell, of 114 atoms whose images lie 14.4 Å apart, and corrected them likewise. That changed their energies by +0.31 eV at +1, −0.07 eV at 0, +0.01 eV at −1, −0.09 eV at −2 and −0.25 eV at −3. In that cell they and the perfect crystal were last relaxed with four k-points in place of one, which by itself changed their energies by up to 0.03 eV. DD-RSH-CAM wasn't run in that cell, and its energies at those charges are given the same changes. A still larger cell might move a level by up to as much again, either way. Any other charge takes the change of the nearest one that was repeated.", "As the Fermi level rises through the gap, the defect's charge goes from 0 to −1, then −2, then −3. (0/−1) lies 0.48 eV above the valence-band top and 0.90 eV below the conduction-band bottom. (−1/−2) lies 0.76 eV above the valence-band top and 0.62 eV below the conduction-band bottom. (−2/−3) lies 1.12 eV above the valence-band top and 0.26 eV below the conduction-band bottom. No positive state was found to be stable in the gap (though the crossing (+1/0) lies only 0.41 eV inside the valence band).", "Counting from the valence-band top, the study from r²SCAN+rVV10's energies, in HSE06's gap of 1.4 eV, has (0/−1) at 0.52 eV; (−1/−2) at 0.87 eV; (−2/−3) at 1.19 eV. That puts (0/−1) 0.88 eV, (−1/−2) 0.52 eV and (−2/−3) 0.20 eV below HSE06's conduction-band bottom.", "At a charge of −1, with two unpaired electrons and 77% of the atoms' spin on four Mo, it has 6 Se at 2.55 to 2.58 Å, where Mo had 6 Se at 2.51 Å. At a charge of 0, with one unpaired electron and 86% of the atoms' spin on six Mo, it has 6 Se at 2.54 to 2.61 Å, where Mo had 6 Se at 2.51 Å. At a charge of −2, with one unpaired electron and 90% of the atoms' spin on six Mo, it has 6 Se at 2.52 to 2.62 Å, where Mo had 6 Se at 2.51 Å. At a charge of −3, it has 6 Se at 2.55 Å, where Mo had 6 Se at 2.51 Å.", "At a charge of +1 it can rearrange, but the best such structure that was found misses being stable by 0.41 eV where it comes nearest: it has 4 Se at 2.41 to 2.52 Å, where Mo had 6 Se at 2.51 Å (of which 2 Se are now 3.00 to 3.06 Å away), and lies 0.5 Å off the site.", "The defect's own relaxation in DD-RSH-CAM gained 0.08 eV at +1, 0.02 eV at 0, 0.01 eV at −1, 0.02 eV at −2 and 0.05 eV at −3.", "At a charge of 0 the defect can capture an electron from the conduction-band bottom, which frees 0.90 eV. The atoms then move, by 1.0 amu^½ Å in mass-weighted distance, and give 0.04 eV to phonons, so the emission peaks at 0.86 eV. They relax too little within the cell for the phonons' energy to be told from noise, but by a classical estimate the band is 0.10 eV wide at half its height at 300 K. As it came, that energy is 20 meV, for a Huang–Rhys factor of 1.9, which is only for information. The two states' parabolas cross 4.9 eV up, which is the classical barrier to capture without light. Any error in DD-RSH-CAM's gap passes into these energies. With so little relaxation the barrier can't be told from noise either. This hybrid's light, as it's calculated here, wasn't checked against measurement.", "Each layer's mean position in its plane was held, since in a supercell one defect can make whole layers slide, as it couldn't in a large crystal. That near the conduction-band bottom, and at so high a charge, (−2/−3) may not lie in the gap at all, given the error of the correction for the cell's size."]}, "run_times": ["HSE06 single point, with a search for lower states, in our DFT code, 2 runs (54 atoms): 709 to 906 s each on 8 vCPUs (AMD EPYC, Intel Xeon).", "HSE06 relaxation, with a search for lower states, in our DFT code, 8 runs (54 atoms): 465 to 7,856 s each on 8 vCPUs (AMD EPYC, Intel Xeon).", "HSE06 band edges of the host in our DFT code (6 atoms): 7 s on 16 vCPUs (AMD EPYC).", "HSE06 relaxation of the host's own cell in our DFT code (6 atoms): 10 s on 8 vCPUs (AMD EPYC).", "HSE06 band edges of the host in our DFT code (6 atoms): 25 s on 8 vCPUs (Intel Xeon).", "DD-RSH-CAM single point, with a search for lower states, in our DFT code, 2 runs (54 atoms): 1,553 to 1,775 s each on 8 vCPUs (Intel Xeon).", "DD-RSH-CAM relaxation, with a search for lower states, in our DFT code, 8 runs (54 atoms): 312 to 5,930 s each on 8 vCPUs (AMD EPYC, Intel Xeon).", "DD-RSH-CAM band edges of the host in our DFT code (6 atoms): 7 s on 16 vCPUs (AMD EPYC).", "DD-RSH-CAM relaxation of the host's own cell in our DFT code (6 atoms): 13 s on 8 vCPUs (AMD EPYC).", "DD-RSH-CAM band edges of the host in our DFT code (6 atoms): 30 s on 8 vCPUs (Intel Xeon).", "HSE06 single point of a reference in our DFT code, 2 runs (1 to 4 atoms): 11 to 23 s each on 8 vCPUs (AMD EPYC).", "r²SCAN+rVV10 single point, with a search for lower states, in our DFT code, 5 runs (54 atoms): 118 to 478 s each on 8 vCPUs (AMD EPYC, Intel Xeon).", "r²SCAN+rVV10 single point of a reference in our DFT code, 2 runs (1 to 4 atoms): 4 s each on 8 vCPUs (AMD EPYC).", "G₀W₀ of the host in our DFT code (6 atoms): 16 s on 16 vCPUs (AMD EPYC).", "G₀W₀ of a doped supercell in our DFT code (54 atoms): 226 s on 16 vCPUs (Intel Xeon)."]}